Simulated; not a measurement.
{"step": "Rh(Me-amd)(CO)2* → Rh(CO)2* + Me-amd*", "covered_by": "O*, 16 in the cell, or 10.2 a nm²", "abbreviations": {"Me-amd": "N,N'-dimethylacetamidinate, C4H9N2"}, "face": "Rh(111)", "about": "Part of a network of reactions for the thermal atomic layer deposition of Rh on itself. The slab was cut from the crystal at rev-vdW-DF2's lattice (a = 3.811 Å), and is 6.6 Å thick, with its lowest 50% of atoms held. In rev-vdW-DF2's tests of this slab with Cl, CO and an adatom, a finer k-mesh than the energies' moved an energy of adsorption by up to 0.01 eV (0.6%), a wider cell (where the site was the same) by 0.04 eV (2.1%), and more held layers by 0.06 eV (3.0%), where the percentages are of those energies' mean size. The clean slab has no moment in rev-vdW-DF2, but r²SCAN+rVV10 has a magnetic state that is 3 meV an atom lower, which isn't used.", "method": "Plane-wave PAW DFT in our DFT code. rev-vdW-DF2 made the structures and vibrations, from starts that learned potentials proposed, and r²SCAN+rVV10, optB88-vdW and RPBE are single points on those structures. optB88-vdW is close kin to rev-vdW-DF2, so their agreement shows little. RPBE has no dispersion, so it binds large fragments too weakly, to the slab and to each other. A star marks what is adsorbed. Energies are electronic, with no zero-point energy unless they say so. PET-MAD ran with D3 dispersion. The slab is Rh100, with its lowest 50 atoms held, in a cell of 1.57 nm² by 25 Å, with a dipole correction. Its k-mesh is 2×2 shifted for structures and 3×3 for energies, which are extrapolated from a Gaussian smearing of 0.2 eV. Each energy had a search for lower electronic states. rev-vdW-DF2's also tested for a magnet, and the other methods have spin only where it found one. In a bond or a structure the slab's atoms are marked (s) and the layer's (l), and z is from the slab's highest atom under the layer alone. Atoms count as bonded within 1.22 times the sum of their covalent radii plus 0.1 Å, and hollows of different stacking aren't told apart. Wavenumbers are with the slab held still, so by the reduced mass the stretch of a bond to one of its atoms is too low, by up to about half where that atom is much the lighter. The layer is held still too, so the stretch of a heavy atom's bond to one of its light atoms can be several times too low. The layer's copies are spectators, and whatever the equation names is added to them. Every structure has that same count, which stay whole on the slab but are arranged anew, and its energy is taken against the layer alone, as its own search arranged it, which needn't be the lowest way. What is added can squeeze the spectators into the rest of a small cell, which can cost more than on a wide face at this coverage. Only a metal atom that is added, bare or in a complex, may bond to spectators, and not if one of its ligands is their like. Any other bond to one counts as another species, and so as another step. Whether such a layer would form, or last at a process's temperature, isn't tested here. Each reactant and product is at its lowest found, in a cell of its own with the whole layer. But Rh(Me-amd)(CO)2* was sought by landing the free molecule, so a lower form may lie behind a barrier. A path may pass through such a form, and the values still count from the given one.", "the_layer_alone_in_rev-vdW-DF2": {"copies_by_their_bonds": {"O to 3 Rh": 16}}, "search": "The learned potential PET-MAD began 32 scans, tried tops in 160 further arrangements of the spectators, and refined the lowest. DFT tried 3 of its lowest paths, and a lower one may exist. Moves between sites, of the spectators too, are taken to be faster than the step.", "known_errors": ["Against 15 barriers of small molecules on Ru, Rh, Ir and NiAl, derived from measurements (three are those of functionals that match molecular beams, one of them RPBE), the mean absolute error was 0.41 eV (46% of the mean size) in rev-vdW-DF2, 0.50 (55%) in r²SCAN+rVV10, 0.35 (39%) in optB88-vdW and 0.16 (18%) in RPBE. On average rev-vdW-DF2 put the 7 from the gas 0.56 eV (77%) too low, the 5 splittings on the surface 0.29 eV (31%) too low and the 3 recombinations 0.28 eV (22%) too high. In rev-vdW-DF2, 29 differences between them of over 0.2 eV (0.87 on average) were 58% off, and 86% had the right sign. So rev-vdW-DF2 missed our pass mark (0.2 eV and 25%, with differences under 50% off and 85% right in sign). RPBE met it. Trends between faces are barely tested. No measured case had a halogen, a precursor or a large ligand, or was on Mo or a silicide.", "In all 26 whole reactions that were checked against tabulated enthalpies (of metal halides, carbonyls and RuO₄), all four methods put the way from the gaseous precursor to the film too far uphill, by a mean 1.6 to 1.9 eV a molecule (47% to 57% of the mean size). Their spread doesn't show this error, and how it's shared among the steps is unknown.", "That check is of clean faces. Among spectators only two values were checked, water's binding among O on Ru and CO's barrier to burning among O on Rh (with 0.44 of a layer, against the measured 0.5), and the mean absolute error was 0.18 eV (20% of the mean size) in rev-vdW-DF2, 0.33 (37%) in r²SCAN+rVV10, 0.18 (21%) in optB88-vdW and 0.27 (30%) in RPBE. These are too few for a pass.", "A lower arrangement may exist. A fragment that is no step's reactant has seldom had such a start.", "Of 161 random states and tops on covered faces, a search twice as long from another seed found one lower by over 0.1 eV for 29 (18%), by 1.12 eV at most, and only a higher one for 25. It found one for 1 of the 2 that had none.", "In 14 random cases with no spin in the narrower cells, VASP's r²SCAN+rVV10 gave the saddles' heights over their two ends within 0.008 eV of this program's on average (1.0% of their mean size), and 0.04 eV at worst."], "outcome": "The top is a saddle that was converged on DFT's forces, with a negative curvature along its mode. DFT relaxations from its two sides gave the structures before and after it. Those could stop at 0.05 eV/Å, so either may be a shelf and no true minimum. It's the highest point of a path of several stages, not all of which DFT followed.", "top_above_the_reactants_eV": {"covered": {"rev-vdW-DF2": 1.02, "r²SCAN+rVV10": 1.07, "optB88-vdW": 1.04, "RPBE": 1.03, "range": "0.05 eV, 5% of their mean size (0.05 eV without RPBE)"}, "clean": {"r²SCAN+rVV10": 0.3, "optB88-vdW": 0.26, "RPBE": 0.38}}, "top_above_the_free_molecule_eV": {"covered": {"rev-vdW-DF2": -0.77, "r²SCAN+rVV10": -1.54, "optB88-vdW": -0.91, "RPBE": 2.16, "range": "3.70 eV, 275% of their mean size (0.77 eV without RPBE)", "signs": "differ, but only by RPBE's"}, "clean": {"rev-vdW-DF2": -3.29, "r²SCAN+rVV10": -3.93, "optB88-vdW": -3.25, "RPBE": -0.59}}, "rise_of_the_top_from_the_clean_face_eV": {"rev-vdW-DF2": 2.52, "r²SCAN+rVV10": 2.39, "optB88-vdW": 2.34, "RPBE": 2.76, "range": "0.42 eV, 17% of their mean size (0.18 eV without RPBE)", "signs": "agree"}, "entrance": "PET-MAD pressed the molecule through the layer onto the slab and lifted it off in several ways, and DFT relaxed only the highest point of the lowest one or two, with the height of its centre held and springs that keep its bonds from stretching far, which can raise it. A point whose layer then moved by over 0.8 Å is passed over, so the easiest way in may be lower. It lay 3.4 Å from the slab, and at -0.26 eV against the free molecule in rev-vdW-DF2. So no clear barrier over the gas was seen, but the potential may hide one further in.", "rates": {"about": "By transition-state theory, at kT/h over the highest in free energy of the top and the two sides, with no tunnelling, diffusion or count of equivalent paths. Where two fragments meet, a constant is per site, and is to be multiplied by both coverages. The adsorbate's atoms vibrate harmonically on a rigid slab, with imaginary modes and those under 50 cm⁻¹ raised to that, which understates the entropy of what is loosely bound. They leave out the layer's own vibrations and the entropy of its arrangements. The products apart have no energy here, so no rise to them is counted.", "°C": [200, 300, 400], "forward": {"rev-vdW-DF2_zero_point_change_to_the_top_eV": -0.02, "rev-vdW-DF2_prefactor_over_the_top_at_300_°C_per_s": "5.4e+12", "log10_rate_constant_per_s": {"rev-vdW-DF2": [2.0, 3.9, 5.2], "r²SCAN+rVV10": [1.5, 3.5, 4.9], "optB88-vdW": [1.8, 3.7, 5.1], "RPBE": [2.0, 3.9, 5.2], "range": [0.5, 0.4, 0.3], "range_without_RPBE": [0.5, 0.4, 0.3]}}, "from_the_gas": {"about": "Of an ideal gas that is trapped at every collision, and then either leaves or takes this step, on 15 sites a nm². It assumes a free way to where the path begins, which may be a ready hole in the layer, so the real chance may be orders of magnitude lower.", "collisions_per_site_and_s_at_10_Pa": [5200.0, 4700.0, 4300.0], "log10_chance_per_collision_if_the_way_in_is_free": {"rev-vdW-DF2": [-0.6, -1.8, -2.6], "r²SCAN+rVV10": [0.0, 0.0, 0.0], "optB88-vdW": [0.0, -0.7, -1.6], "RPBE": [-31.8, -27.6, -24.6], "range": [31.8, 27.6, 24.6], "range_without_RPBE": [0.6, 1.8, 2.6]}}}, "in_rev-vdW-DF2": {"apart": {"Rh(Me-amd)(CO)2*": "Rh to 3 Rh; N to 1 Rh; C to 1 Rh"}, "along_the_path": {"before": {"eV_against_the_top_on_the_structures_mesh": -0.47, "parting_Rh1–N12_Å": 2.34, "bonded": "Rh to 3 Rh; N to 1 Rh (×2); C to 1 Rh"}, "top": {"eV_against_the_top_on_the_structures_mesh": 0.0, "parting_Rh1–N12_Å": 3.2, "bonded": "Rh to 3 Rh; N to 1 Rh (×2); C to 1 Rh"}, "after": {"eV_against_the_top_on_the_structures_mesh": -0.17, "parting_Rh1–N12_Å": 3.58, "bonded": "Rh to 3 Rh; N to 1 Rh (×2); C to 1 Rh"}}, "at_the_top": {"bonds_to_the_slab_Å": {"Rh1–Rh(s)": [2.6, 2.62, 2.79], "N6–Rh(s)": [2.05], "N12–Rh(s)": [2.07], "C19–Rh(s)": [2.1]}, "own_bonds_Å": {"C2–N6": 1.47, "N6–C7": 1.33, "C7–C8": 1.51, "C7–N12": 1.34, "N12–C13": 1.47, "Rh1–C17": 1.89, "C17–O18": 1.15, "Rh1–C19": 1.91, "C19–O20": 1.18}, "bader_charge_e": 0.03, "bader_charges_e": {"Rh1": 0.34, "C2": 0.32, "N6": -1.04, "C7": 1.03, "C8": 0.02, "N12": -1.02, "C13": 0.33, "C17": 0.95, "O18": -1.1, "C19": 0.87, "O20": -1.07}, "work_function_eV": {"the_layer_alone": 6.56, "with_it": 5.62}, "wavenumbers_cm-1": "167i 40 47 66 75 95 105 132 139 148 180 207 212 250 251 259 272 286 318 331 387 391 414 449 452 484 516 539 615 811 952 1000 1013 1058 1061 1090 1121 1127 1347 1351 1371 1393 1404 1418 1425 1434 1438 1457 1463 1824 1976 2937 2942 2960 3010 3010 3033 3053 3055 3085", "to_the_nearest_spectators_Å": ["H15–O(l) 2.33", "H4–O(l) 2.40", "H3–O(l) 2.45"], "structure_Å": "Rh1 0.00 0.00 1.93; C2 2.69 3.42 2.66; H3 3.69 3.82 2.90; H4 2.16 4.16 2.06; H5 2.11 3.28 3.58; N6 2.79 2.16 1.92; C7 3.12 1.07 2.61; C8 3.38 1.18 4.09; H9 3.96 2.08 4.30; H10 2.43 1.25 4.65; H11 3.94 0.32 4.47; N12 3.20 -0.12 2.00; C13 3.41 -1.32 2.83; H14 4.44 -1.37 3.22; H15 3.23 -2.22 2.23; H16 2.69 -1.33 3.66; C17 0.03 -0.43 3.77; O18 0.05 -0.66 4.90; C19 -0.16 1.90 2.02; O20 -0.31 2.76 2.81; Rh(s) -1.34 -0.30 -0.30; Rh(s) 0.00 1.95 -0.07; Rh(s) 1.32 -0.27 -0.30; Rh(s) 2.66 2.06 -0.12; Rh(s) 3.85 -0.25 0.04; O(l) 1.46 -3.20 1.08; O(l) 0.10 4.95 1.10; O(l) 5.23 3.51 1.03"}}, "notes": ["The two faces' tops are bound in unlike ways, so their difference includes a change of path.", "In RPBE the reactant lies above the free molecule at this structure, so barriers and rates from that state mean little there."], "notes_on_the_results": {"doubts": ["Rh(Me-amd)(CO)2* on the clean face has a ligand that touches its Rh only by another atom than the usual C, which is 2.60 Å away."]}, "run_times": ["a search for a fragment's layers with the learned potential PET-MAD (133 atoms): 1,316 s on 16 vCPUs (AMD EPYC).", "anneals by molecular dynamics, and relaxations with a learned potential, and not DFT (116 atoms): 147 s on one shared H100.", "relaxations with a learned potential, and not DFT (116 atoms): 1 s on one shared H100.", "rev-vdW-DF2 relaxation of a slab in our DFT code, 4 runs (116 atoms): 80 to 96 s each on 16 vCPUs (AMD EPYC).", "rev-vdW-DF2 single point on a slab in our DFT code, with a search for lower electronic states, 3 runs (116 atoms): 46 to 789 s each on 16 vCPUs (AMD EPYC).", "a search for a fragment's poses with the learned potential PET-MAD (120 atoms): 2,304 s on 16 vCPUs (AMD EPYC).", "a search for a step's saddles with the learned potential PET-MAD, 2 runs (120 to 136 atoms): 3,266 to 5,537 s each on 16 vCPUs (Intel Xeon).", "a search for a fragment's poses among spectators with the learned potential PET-MAD (136 atoms): 1,751 s on 16 vCPUs (Intel Xeon).", "rev-vdW-DF2 search for a saddle and its ends in our DFT code, with the learned potential PET-MAD choosing the steps (136 atoms): 4,252 s on 16 vCPUs (Intel Xeon).", "r²SCAN+rVV10 single point on a slab in our DFT code, with a search for lower electronic states, 2 runs (116 to 136 atoms): 272 to 680 s each on 16 vCPUs (AMD EPYC, Intel Xeon).", "optB88-vdW single point on a slab in our DFT code, with a search for lower electronic states, 2 runs (116 to 136 atoms): 91 to 372 s each on 16 vCPUs (AMD EPYC, Intel Xeon).", "RPBE single point on a slab in our DFT code, with a search for lower electronic states, 2 runs (116 to 136 atoms): 90 to 233 s each on 16 vCPUs (Intel Xeon).", "a run of our DFT code that needed more memory (136 atoms): 1,487 s on 16 vCPUs (Intel Xeon).", "rev-vdW-DF2 single point on a slab in our DFT code, with a search for lower electronic states (136 atoms): 1,272 s on 32 vCPUs (Intel Xeon).", "rev-vdW-DF2 force constants of an adsorbate by finite differences in our DFT code, 4 runs (136 atoms): 1,086 to 3,123 s each on 16 vCPUs (AMD EPYC, Intel Xeon)."]}